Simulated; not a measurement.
{"material": "amorphous Al₆₄Si₂₉La₇ oxynitride with 22% N", "family": "silicate glasses and oxynitrides", "design": {"base": "Al", "second": "Si", "second_percent": 29, "third": "La", "third_percent": 7, "fourth": null, "fourth_percent": 0, "nitrogen": 22}, "nominal_atomic_percent": {"Al": 25.79, "La": 2.82, "N": 13.14, "O": 46.57, "Si": 11.68}, "method": "One cell of this glass, which learned potentials quenched from the melt and DFT then relaxed. One cell's values scatter about the glass's. Springs kept the hot anions from pairing. So fast a quench leaves more disorder than a real glass has, and the composition may really crystallise or unmix. VASP then calculated the cells in r²SCAN+rVV10 at one k-point, without spin. A cell counts as relaxed if no force is over 0.15 eV/Å. A learned potential proposes how the ions follow a strain or a field, and directions in which it slides are pinned. That can leave one cell's modulus a fifth too high. The moduli are Voigt's averages, an upper bound. Neighbours are counted within 1.32 times the cation's usual distance to its three nearest anions, and their means are over the cations. The mean bond length averages each kind of bond's median. The formation energy is from the elements' crystals and molecules, whose runs had their own cutoff and k-meshes, with no correction. ε∞ and the Born charges are plain r²SCAN's. The spectrum is VASP's r²SCAN+U, with a U of 3 eV on La's 4f shell, in Dudarev's form. It is of independent electrons on a 2×2×2 mesh, with the empty bands raised by HSE06's shift from r²SCAN+U's levels. Tauc's line is fitted where α is 30,000 to 200,000 per cm, and no gap is given where it ends well below the cells' lowest transitions. The index is at 633 nm, from ε∞ in a finite field, with that spectrum's dispersion.", "check_against_measurements": {"summary": "Against measurements on dense films and bulk glasses of oxides and oxynitrides, this method's mean error, and its root-mean-square error in a change, were: density 1% low and 5% (45 cases); Young's modulus 18% low and 21% (29 cases); index 1% high and 3% (34 cases); dielectric constant κ 3% low and 37% (76 cases); Tauc gap 13% low and 23% (31 cases, and 1 with no value). Over amorphous materials of all sorts, they were 1% high and 2% for 50 bond lengths, and 1% high and 13% for 53 coordination numbers. No formation energy or thermal conductivity was compared. Those cases had no U on La, so the Tauc gap and the index with it haven't been compared with measurements.", "properties": {"density": {"bar": "met", "least_change_taken_as_resolved": "12%"}, "Young's modulus": {"bar": "missed, with an error in a change of 21% (23% among films), against a bar of 11% and 64% for predicting no change", "least_change_taken_as_resolved": "26%"}, "refractive index": {"bar": "missed, with an error in a change of 4.1% among films, against a bar of 3.5% and 19% for predicting no change", "least_change_taken_as_resolved": "7%"}, "dielectric constant κ": {"bar": "missed, with an error in a change of 37% (45% among films), against a bar of 15% and 90% for predicting no change", "least_change_taken_as_resolved": "57%"}, "Tauc gap": {"bar": "missed, with an error in a change of 23%, against a bar of 9% and 39% for predicting no change", "least_change_taken_as_resolved": "26%"}, "mean bond length": {"bar": "missed, with an error in a change of 2.7% among films, against a bar of 2% and 22% for predicting no change", "least_change_taken_as_resolved": "4%"}, "mean coordination number": {"bar": "missed, with an error in a change of 13% (15% among films), against a bar of 10% and 69% for predicting no change", "least_change_taken_as_resolved": "17%"}}}, "atoms_in_the_cell": {"Al": 26, "La": 3, "N": 13, "O": 46, "Si": 11}, "density_g_per_cm3": 3.417, "youngs_modulus_gpa": 163.412, "mean_coordination": 4.525, "mean_bond_length_angstrom": 1.882, "formation_energy_ev_per_atom": -2.741, "static_dielectric_constant": 9.305, "refractive_index": 1.784, "tauc_gap_ev": 5.34, "bulk_modulus_gpa": 126.046, "shear_modulus_gpa": 63.638, "electronic_dielectric_constant": 3.122, "hse06_gap_between_levels_at_gamma_ev": 4.764, "failures": [], "structure_from_the_learned_potential": {"cubic_cell_side_angstrom": 10.484, "positions_angstrom": {"Al": [[6.596, 4.055, 2.15], [5.571, 4.083, 7.19], [8.772, 1.699, 2.459], [7.561, 6.25, 0.641], [6.314, 6.867, 8.065], [7.456, 3.422, 4.864], [3.982, 1.365, 6.55], [6.259, 10.451, 2.004], [1.754, 2.916, 5.109], [4.981, 4.955, 10.153], [3.634, 0.12, 3.863], [0.811, 8.183, 7.095], [7.037, 1.234, 7.065], [1.292, 6.114, 5.502], [2.292, 7.811, 9.856], [0.148, 8.774, 4.045], [2.016, 4.832, 0.368], [7.174, 2.876, 10.456], [3.099, 7.896, 4.142], [8.128, 9.873, 4.465], [9.016, 9.33, 1.506], [9.351, 6.362, 7.763], [9.838, 4.461, 4.008], [3.815, 6.844, 7.625], [10.179, 6.75, 1.502], [9.391, 9.598, 8.693]], "La": [[3.749, 2.816, 2.645], [4.067, 1.823, 9.571], [7.077, 6.76, 4.5]], "N": [[0.547, 1.946, 6.303], [5.074, 5.504, 8.341], [2.884, 7.841, 2.287], [10.381, 1.268, 1.534], [7.974, 10.442, 2.689], [5.189, 7.889, 6.965], [2.229, 10.409, 2.717], [1.496, 7.962, 5.065], [5.458, 0.358, 6.628], [10.41, 0.202, 4.174], [9.107, 2.634, 4.125], [0.201, 8.582, 2.148], [4.177, 6.352, 3.85]], "O": [[6.678, 0.996, 0.577], [2.998, 5.909, 6.233], [10.27, 5.688, 2.875], [5.505, 5.047, 5.712], [2.674, 0.873, 7.712], [5.808, 9.786, 9.434], [9.925, 4.904, 8.459], [8.602, 9.965, 10.29], [1.357, 6.478, 0.167], [1.413, 2.425, 3.429], [9.241, 5.507, 0.379], [4.7, 6.08, 1.022], [1.853, 9.307, 0.125], [6.111, 3.403, 3.69], [6.64, 7.358, 9.831], [6.935, 2.98, 6.52], [3.296, 3.849, 4.776], [8.358, 0.719, 5.742], [4.062, 9.22, 4.871], [0.59, 1.415, 9.19], [4.337, 2.856, 7.415], [3.168, 1.405, 5.004], [4.959, 0.708, 2.895], [7.74, 6.506, 7.206], [9.848, 7.945, 8.483], [4.063, 7.87, 9.749], [8.549, 7.635, 1.273], [8.81, 2.916, 9.785], [0.066, 6.634, 6.565], [6.604, 9.113, 4.956], [7.965, 0.021, 8.123], [3.34, 4.176, 9.93], [8.353, 4.948, 4.86], [9.011, 8.35, 4.579], [2.37, 1.926, 0.65], [2.662, 4.958, 2.023], [7.902, 3.001, 1.666], [7.029, 5.726, 2.28], [0.348, 9.967, 7.563], [6.594, 1.808, 8.907], [6.844, 4.74, 10.249], [2.214, 7.639, 8.079], [0.814, 4.487, 5.055], [5.38, 3.294, 0.903], [5.708, 8.901, 1.364], [0.613, 3.685, 0.103]], "Si": [[1.049, 1.016, 7.64], [9.644, 4.266, 9.873], [9.791, 1.431, 5.199], [3.626, 6.318, 2.2], [5.466, 8.439, 10.33], [0.795, 1.963, 0.252], [5.364, 9.271, 6.022], [1.823, 9.049, 1.74], [7.132, 0.274, 9.612], [4.034, 5.241, 5.091], [0.883, 0.942, 2.94]]}}, "structure_relaxed_by_dft": {"cubic_cell_side_angstrom": 10.446, "positions_angstrom": {"Al": [[6.549, 4.5, 2.075], [5.586, 3.94, 7.221], [8.692, 1.792, 2.392], [7.63, 6.404, 0.688], [6.332, 6.825, 8.045], [7.352, 3.463, 4.765], [3.921, 1.369, 6.513], [6.287, 10.436, 2.004], [1.785, 2.88, 5.007], [4.84, 4.848, 10.12], [3.682, 0.174, 3.828], [0.901, 8.122, 7.099], [7.002, 1.137, 6.971], [1.35, 6.056, 5.501], [2.334, 7.647, 9.883], [0.198, 8.769, 4.068], [1.761, 4.971, 0.413], [6.928, 2.807, 0.025], [3.106, 7.874, 4.158], [8.111, 9.843, 4.428], [9.147, 9.471, 1.461], [9.367, 6.353, 7.763], [9.797, 4.503, 4.002], [3.82, 6.606, 7.698], [10.176, 6.858, 1.523], [9.373, 9.521, 8.585]], "La": [[3.797, 2.906, 2.442], [4.131, 1.215, 9.468], [7.08, 6.768, 4.669]], "N": [[0.525, 1.989, 6.233], [5.24, 5.374, 8.359], [2.972, 7.754, 2.27], [10.345, 1.259, 1.466], [7.998, 0.008, 2.66], [5.132, 7.78, 6.961], [2.325, 10.415, 2.627], [1.532, 7.928, 5.099], [5.361, 0.312, 6.646], [10.442, 0.237, 4.135], [9.054, 2.669, 4.045], [0.304, 8.635, 2.176], [4.053, 6.292, 3.978]], "O": [[6.608, 0.934, 0.51], [2.984, 5.713, 6.329], [10.172, 5.758, 2.88], [5.511, 4.964, 5.777], [2.604, 0.798, 7.619], [5.778, 9.68, 9.397], [9.729, 4.814, 8.414], [8.649, 10.043, 10.179], [1.111, 6.614, 0.286], [1.468, 2.436, 3.305], [9.16, 5.503, 0.391], [4.759, 5.339, 1.54], [2.046, 9.252, 0.105], [6.014, 3.702, 3.571], [6.685, 7.329, 9.819], [6.869, 2.869, 6.396], [3.348, 3.753, 4.713], [8.346, 0.72, 5.677], [4.084, 9.201, 4.808], [0.502, 1.415, 9.086], [4.307, 2.768, 7.49], [3.104, 1.374, 4.981], [5.019, 0.8, 2.887], [7.783, 6.638, 7.175], [9.926, 7.895, 8.501], [4.134, 7.619, 9.952], [8.672, 7.796, 1.102], [8.586, 2.922, 9.837], [0.159, 6.55, 6.607], [6.595, 9.112, 4.992], [7.877, 10.242, 7.979], [3.085, 5.088, 9.793], [8.339, 4.925, 4.926], [9.018, 8.35, 4.578], [2.394, 2.03, 0.452], [2.404, 4.957, 2.064], [7.57, 2.989, 1.732], [7.184, 6.084, 2.396], [0.328, 9.917, 7.448], [6.644, 1.673, 8.765], [6.694, 4.787, 0.199], [2.303, 7.585, 8.111], [0.86, 4.467, 4.962], [5.039, 3.04, 0.153], [5.728, 8.868, 1.408], [0.508, 3.683, 0.075]], "Si": [[0.994, 1.018, 7.543], [9.465, 4.239, 9.861], [9.756, 1.47, 5.117], [3.543, 6.148, 2.35], [5.501, 8.367, 10.351], [0.792, 1.979, 0.169], [5.31, 9.191, 6.036], [1.934, 9.006, 1.728], [7.163, 0.222, 9.505], [4.04, 5.126, 5.159], [0.931, 0.941, 2.867]]}}, "run_times": ["melt and quench on the learned potential PET-MAD-S 1.6 (with VASP's single points, to correct its pressure), 6 runs (97 to 104 atoms): 11,519 to 12,639 s each on 4 vCPUs (AMD EPYC).", "r²SCAN+rVV10 relaxation in VASP, 6 runs (97 to 104 atoms): 310 to 1,273 s each on 16 vCPUs (AMD EPYC).", "r²SCAN response to a field in VASP, 4 runs (97 to 102 atoms): 1,048 to 1,841 s each on 16 vCPUs (AMD EPYC, Intel Xeon).", "r²SCAN+rVV10 force constants in VASP, 4 runs (97 to 102 atoms): 407 to 602 s each on 16 vCPUs (AMD EPYC, Intel Xeon).", "r²SCAN+rVV10 elastic constants in VASP, 6 runs (97 to 104 atoms): 646 to 1,109 s each on 16 vCPUs (AMD EPYC).", "HSE06 levels in VASP, 4 runs (97 to 102 atoms): 155 to 259 s each on 16 vCPUs (AMD EPYC).", "r²SCAN+U levels in VASP, 4 runs (97 to 102 atoms): 115 to 206 s each on 4 vCPUs (AMD EPYC, Intel Xeon).", "r²SCAN+U optical spectrum in VASP, 4 runs (97 to 102 atoms): 546 to 789 s each on 16 vCPUs (AMD EPYC, Intel Xeon)."]}